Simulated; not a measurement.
{"formula": "HgBeTe2", "space_group": "I-42d", "property": "band gap", "method": {"name": "HSE06, without phonons or spin–orbit coupling, but for the values that name the coupling", "program": "dft", "known_error": "In our tests on 150 semiconductors to which it gave 1 to 4 eV, HSE06 missed the measured gap by 0.3 eV on average, and was up to about 1 eV too narrow in ionic ones."}, "notes": ["The change that spin–orbit coupling makes to the gap is from HSE06 made self-consistent with it.", "In our tests on 16 gaps under 4 eV, HSE06 with the coupling was 0.2 eV narrower than measured on average, and it can be 1 eV narrower in an ionic crystal."], "values": {"band_gap_eV": 1.91, "gap_type": "direct", "valence_top_at": "Γ", "conduction_bottom_at": "Γ", "least_direct_gap_eV": 1.91, "band_gap_with_spin_orbit_eV": 1.6, "least_direct_gap_with_spin_orbit_eV": 1.6}, "structure": {"cell": {"a": 6.126, "c": 11.809}, "sites": [["Hg", "4a", 0, 0, 0], ["Be", "4b", 0, 0, 0.5], ["Te", "8d", 0.302, 0.25, 0.125]], "relaxed_in": "r²SCAN+rVV10", "starting_structure": "a calculated one from the Alexandria database"}, "ground_state": {"method": "r²SCAN+rVV10", "program": "dft", "energy_above_hull_meV_per_atom": 13, "band_gap_eV": 1.46, "band_gap_with_spin_orbit_eV": 1.18, "magnetic_order": "none"}, "run_times": {"this_property": ["HSE06 single point with band energies (8 atoms, 75 k-points, bands at 3 k-points): 87 s on 16 vCPUs (AMD EPYC).", "HSE06 single point (8 atoms, 16 k-points): 7 s on 16 vCPUs (AMD EPYC).", "HSE06+SOC single point (8 atoms, 16 k-points): 41 s on 16 vCPUs (AMD EPYC).", "Together these used 36 vCPU-minutes."]}}